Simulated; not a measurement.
{"formula": "AgSbS2", "space_group": "C2/c", "property": "doping limits", "method": {"name": "r²SCAN supercells of the charged native defects, at one k-point, corrected for their size, and set against HSE06's band edges", "program": "VASP 6.6.1, with our DFT code for the band edges and the permittivity, and pydefect 0.10.1 for the correction", "known_error": "Where two crystals' limits differed by 0.75 eV or more, the one with the lower value had reached the higher measured carrier density in 26 of 26 p-type pairs, mostly against three oxides, and 36 of 47 n-type ones, and in wide gaps the limits can be too hopeful by 0.7 eV or more."}, "notes": ["The limits are from vacancies of Ag, Sb and S; interstitial Ag, Sb and S; the antisites S on Ag, S on Sb, Ag on S, Sb on Ag, Ag on Sb and Sb on S. Net charges are in brackets, with any spin. With its electrons paired, each is taken at its usual charges, or, if it has none, at growing charges of both signs, up to one that is too great for it, and beyond 4 only as far as its ions' full charges lead. Unpaired electrons are tried where one of those states has a level for them. A listed state needn't be the defect's stable one anywhere in the gap, and at a high charge may include carriers that the host traps beside it. The supercell has 80 atoms, and its images lie 12.8 Å apart. There, at one mean-value k-point, away from Γ, VASP relaxed 56 defect structures with PBEsol, and then, with r²SCAN, each defect's best at each charge that it held. A relaxation stops, often at its first step in the second functional, once it is predicted to gain under 4 meV more in the first or 8 meV in the second, and that gain is counted. One that runs out of steps may have up to 50 meV left. The size correction (after Kumagai and Oba) uses a static permittivity of 11 to 21 by axis.", "A limit is the Fermi level at which the first of these native defects costs nothing, and says nothing of whether a dopant dissolves or is shallow.", "The remaining notes are on the crystal's structure and ground state.", "r²SCAN puts Cu's and Ag's filled d levels too high, so such a compound's gap is typically 0.6 to 1.1 eV too narrow, and can close."], "caution": "The crystal's structure or ground state is in some doubt; see the notes after the results.", "structure": {"cell": {"a": 12.796, "b": 4.627, "c": 13.274, "beta": 98.65}, "sites": [["Ag", "4a", 0, 0, 0], ["Ag", "4e", 0, 0.4918, 0.25], ["Sb", "8f", 0.2451, 0.0244, 0.8722], ["S", "8f", 0.1087, 0.3075, 0.4142], ["S", "8f", 0.1439, 0.1522, 0.699]], "relaxed_in": "r²SCAN", "starting_structure": "a measured one from the Crystallography Open Database"}, "values": {"host_band_gap_eV": 2.12, "p_type_limit_above_valence_band_eV": 0.12, "n_type_limit_below_conduction_band_eV": 0.6, "growth_for_these_limits": "the best for each doping"}, "ground_state": {"method": "r²SCAN", "program": "our DFT code", "energy_above_hull_meV_per_atom": 0, "magnetic_order": "none"}, "notes_on_the_results": {"notes": ["Aligned by the mean electrostatic potential, HSE06's valence-band top lies 0.39 eV below r²SCAN's, and its conduction-band bottom 0.14 eV above r²SCAN's, whose gap is 1.59 eV with the supercell's settings. These values leave out spin–orbit coupling, which narrows the ground state's gap by 0.03 eV. The chemical potentials are bounded by the crystal's competing phases, calculated in our DFT code with r²SCAN at 0 K. Any lower form of its own formula is ignored.", "p-type limit: 0.12 eV, counted from the valence-band top into the gap. With the Fermi level there, interstitial Ag (+) and Sb on Ag (2+) cost nothing. By HSE06's edges that is too near the edge to tell whether p-type doping is hindered. This is in the growth that favours p-type doping most, with chemical potentials, counted from the elements at 0 K, of −0.25 eV for Ag, −0.80 eV for Sb and 0.00 eV for S, in equilibrium with elemental S.", "In that growth, with the Fermi level at the valence-band top, the formation energies, in the order in which the donors would pin it, are −0.12 eV for interstitial Ag (+), −0.24 eV for Sb on Ag (2+), 0.00 eV for the S vacancy (2+), 0.37 eV for interstitial Sb (3+), 0.60 eV for S on Ag (2+, spin 1/2), 0.31 eV for S on Sb (+), 0.96 eV for S on Ag (3+), 0.40 eV for S on Ag (+), 1.30 eV for interstitial Sb (2+, spin 1/2), 0.71 eV for Ag on S (+) and 0.95 eV for Sb on Ag (+, spin 1/2). Where a defect costs more at a greater charge, by these energies it never takes that charge with the Fermi level in the gap. Interstitial Ag (+) has 3 S at 2.39 to 2.75 Å and 1 Ag at 2.83 Å, and one Ag atom has moved 1.1 Å away from it.", "n-type limit: 0.60 eV, counted from the conduction-band bottom into the gap. With the Fermi level there, the Ag vacancy (−) costs nothing. This is in the growth that favours n-type doping most, with chemical potentials, counted from the elements at 0 K, of 0.00 eV for Ag, −0.11 eV for Sb and −0.47 eV for S, in equilibrium with elemental Ag and solid Ag₃SbS₃ from the Materials Project.", "In that growth, with the Fermi level at the conduction-band bottom, the formation energies, in the order in which the acceptors would pin it, are −0.60 eV for the Ag vacancy (−), −1.01 eV for Ag on Sb (2−), −1.17 eV for the Sb vacancy (3−), 0.04 eV for the S vacancy (2−), 0.20 eV for interstitial S (2−), 0.20 eV for Sb on S (−), 0.78 eV for Ag on S (3−), 1.11 eV for Ag on S (2−, spin 1/2), 0.61 eV for the S vacancy (−, spin 1/2), 0.63 eV for Ag on S (−), 0.64 eV for Ag on Sb (−, spin 1/2) and 1.03 eV for interstitial S (−, spin 1/2). Where a defect costs more at a greater charge, by these energies it never takes that charge with the Fermi level in the gap. Around the Ag vacancy (−), its 4 nearest S (at first 2.55 to 2.63 Å away) move by up to 0.2 Å outwards.", "Interstitial Sb (5+), interstitial Sb (4+), Ag on S (3+), Ag on S (2+), Sb on Ag (4+) and Sb on Ag (3+) are left out, since each doesn't hold that charge here, and takes electrons from the valence band or from distant atoms. Whether a defect holds a charge was tested only in PBEsol or r²SCAN, so a state that is left out might be held with the Fermi level between r²SCAN's band edge and HSE06's. The p-type limit lies beyond r²SCAN's own band edge, so such a state could pin the Fermi level sooner. A hole or an electron in a wide orbital that is made of a band's own states is taken to move with that band's edge from r²SCAN to HSE06. The formation energies above include that change, which is 0.79 eV for S on Ag (3+), 0.39 eV for S on Ag (2+, spin 1/2) and 0.39 eV for Ag on Sb (−, spin 1/2).", "The remaining notes are on the crystal's structure and ground state.", "Learned potentials relaxed some other structures of this formula and put them higher, and DFT didn't calculate them, so one may still be lower."]}, "run_times": {"this_property": ["Our DFT code, r²SCAN single point (16 atoms, 30 k-points): 12 s on 4 vCPUs (AMD EPYC).", "Our DFT code, HSE06 single point with band energies (16 atoms, 30 k-points, bands at 4 k-points): 2.3 min on 16 vCPUs (AMD EPYC).", "Our DFT code, r²SCAN single point with band energies (16 atoms, 60 k-points, bands at 4 k-points): 20 s on 4 vCPUs (AMD EPYC).", "Our DFT code, r²SCAN DFPT Γ-point phonons, permittivity and Born charges with their ground state (16 atoms, 40 k-points, further k-points of its own for the field's response): 3.3 min on 16 vCPUs (AMD EPYC).", "pydefect, finite-size charge corrections, 79 runs: 2 to 4 s each on 4 vCPUs, summing to 3.5 min.", "Its runs, timed or not, include those on the perfect crystal, and any on an element, but not those behind its hull of competing phases."]}}